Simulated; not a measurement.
{"formula": "RbSeH", "space_group": "P2_1/m", "property": "effective masses", "method": {"name": "r²SCAN+rVV10 without spin–orbit coupling or phonons, as the bare bands' conductivity masses, averaged over each edge's carriers at 300 K", "program": "The DFT code and BoltzTraP2 26.3.1", "known_error": "In our tests against HSE06 with spin–orbit coupling, r²SCAN's mean masses were 8% off for the electrons of 12 semiconductors and 13% off for the holes of nine, which were mostly too light."}, "notes": ["A carrier's mass is the harmonic mean over directions.", "The distance to the next band is the least at one k-point, among the states within 0.1 eV of the edge.", "The remaining notes are on the crystal's structure and ground state.", "The gap in r²SCAN+rVV10 is typically 20 to 30% too narrow, by our tests."], "structure": {"cell": {"a": 4.576, "b": 5.372, "c": 7.053, "beta": 102.83}, "sites": [["Rb", "2e", 0.2475, 0.25, 0.2557], ["H", "2e", 0.5398, 0.25, 0.8918], ["Se", "2e", 0.248, 0.25, 0.7527]], "relaxed_in": "r²SCAN+rVV10", "starting_structure": "a calculated one, made by putting other elements into a structure from the Materials Project or the Crystallography Open Database and relaxing it with the learned potential PET-OMat"}, "values": {"electron_mass_mₑ": 0.36, "electron_masses_by_direction_mₑ": {"at 13° from [101]": 0.45, "across that direction": 0.33}, "electron_density_of_states_mass_mₑ": 0.36, "effective_density_of_conduction_states_at_300_K_per_cm3": 5.4e+18, "conduction_bottom_at": "Γ", "distance_to_the_next_conduction_band_eV": 0.44, "hole_mass_mₑ": 1.7, "hole_masses_by_direction_mₑ": {"at 19° from [101]": 1.6, "at 5° from [10−1]": 1.6, "along b": 1.8}, "hole_density_of_states_mass_mₑ": 2.1, "effective_density_of_valence_states_at_300_K_per_cm3": 7.7e+19, "valence_top_at": "Γ", "distance_to_the_next_valence_band_eV": 0.0}, "ground_state": {"method": "r²SCAN+rVV10", "program": "dft", "energy_above_hull_meV_per_atom": 14, "magnetic_order": "none"}, "notes_on_the_results": {"notes": ["The remaining notes are on the crystal's structure and ground state.", "The crystal lies 14 meV per atom above another structure of this formula, one from our own calculations in space group I4/m."]}, "run_times": {"this_property": ["r²SCAN+rVV10 single point with band energies (6 atoms, 60 k-points, bands at 98 k-points): 12 s on 4 vCPUs (Intel Xeon).", "r²SCAN+rVV10 single point with band energies, 4 runs (6 atoms, 60 k-points): from 6 s (bands at 269 k-points) to 12 s (bands at 320 k-points) on 16 vCPUs (Intel Xeon), summing to 34 s.", "BoltzTraP2, band interpolation and Boltzmann transport (6 atoms, 5 bands, 516 irreducible k-points): 6 s on 4 vCPUs (Intel Xeon).", "Together these used 10 vCPU-minutes."]}}